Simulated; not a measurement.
{"material": "amorphous Ga₀.₆Zr₀.₄O₁.₇ on Si₃Ge", "family": "amorphous insulators on silicon, germanium and other cubic channels", "design": {"channel": "Si3Ge", "host": "Ga", "guest": "Zr", "share": 0.4, "nitrogen": 0}, "what": "one periodic stack of amorphous Ga₀.₆Zr₀.₄O₁.₇ and Si₃Ge(001), with two interfaces", "formula": "Ga28Zr19Ge24O96Si64", "method": "A stack is periodic, with two abrupt interfaces on Si₃Ge(001), and has no native oxide, interlayer, hydrogen or fixed charge. The insulator has just enough extra anions to take the electrons of the faces' cut bonds. The channel is an unstrained, ordered cell of eight atoms, and not a random alloy. The insulator was melted and quenched between the faces by the learned potential PET-MAD, with every mass set to 25 u, under restraints that keep the channel whole, its back bonds free of anions, the anions apart and the film unpolarised. Then r²SCAN relaxed it for up to about eight steps at one k-point, with the channel's inner planes held, and lined up the two sides by the potentials at their atoms. The insulator's edges are medians over 6 cells of the glass alone, which PET-MAD quenched and r²SCAN relaxed. They are from PBE0 with 1/ε∞ of exact exchange, in one snapshot of PET-MAD's zero-point and 300 K vibrations. The channel's edges are HSE06's at r²SCAN's lattice, with the valence edge raised as spin–orbit coupling raises r²SCAN's. The code is our DFT code, but for the channel's lattice and spin–orbit shift and the glass's ε∞, which are VASP's.", "check_against_measurements": {"summary": "This method failed its check, against internal photoemission from one group on 12 channels and photoemission from seven groups on silicon. Between channels, a change in the insulator's conduction edge over the channel's valence edge was 0.68 eV off (root mean square), where 0.5 was allowed and predicting no change gives 0.70. A change of insulator was 0.69 eV off for electrons, against 0.64, and 0.87 for holes, against 0.92. Without silica, both were about twice as far off as predicting no change. Against internal photoemission, the conduction edges of insulators other than silica lay 0.5 eV too low on silicon, on average, and 0.5 eV too high on germanium. Barriers for holes were 0.7 eV too high on average, and Al₂O₃'s and HfO₂'s on silicon 0.9 to 2.3 eV too high. Nine of the alloy channels weren't compared, SiGe among them. The channel's gap, which the barrier for electrons subtracts, is unchecked, as are the density, the permittivity and the bonds.", "properties": {}}, "caveats": ["The potential feels no long-range field, and it sets where the ions near the interface end up, and so the interface's dipole. Melting eight pairs again in r²SCAN moved their mean barriers by up to 0.7 eV, and the standard errors leave that out.", "A stack has a gap if r²SCAN gives it over 0.3 eV at its one k-point. The others are averaged in, and the mean is unsound if they are the majority.", "By our own rule, a cell is partly crystallised if its cations' strongest Bragg peak is over half a perfect crystal's. Glassy ones have 0.15 to 0.4 of it, and some lie between.", "The hybrid's gaps of these glasses can miss those of real films by about 2 eV either way. Silica's is 9.9 eV against a measured 8.9 (Afanas'ev and Stesmans, 2000)."], "this_stack": {"electron_barrier_ev": 0.472, "hole_barrier_ev": 3.9, "r2scan_gap_at_one_k_point_ev": 0.878}, "mean_of_all_stacks": {"electron_barrier_ev": 0.639, "hole_barrier_ev": 3.735, "percent_with_a_gap": 90.0}, "partly_crystallised": false, "strongest_bragg_peak_of_the_cations": 0.2, "mean_atom_of_the_channel_faces": {"bonds_to_insulator_anions": 2.062, "bonds_to_insulator_cations": 0.0, "bonds_along_the_face": 0.0, "share_with_under_four_bonds": 0.0}, "largest_force_left_ev_angstrom": 0.089, "quench_ps": 13.8, "structure_from_learned_potential": {"lattice_angstrom": [[10.99, 0.0, 0.0], [0.0, 10.99, 0.0], [0.0, 0.0, 31.015]], "sites_fractional": [["Si", 0.0425, 0.0239, 0.4511], ["Si", 0.2356, 0.2461, 0.4497], ["Si", 0.0306, 0.5217, 0.4378], ["Si", 0.2327, 0.7241, 0.437], ["Si", 0.5289, 0.0116, 0.4487], ["Si", 0.7384, 0.2164, 0.4478], ["Si", 0.5218, 0.5301, 0.4452], ["Si", 0.7409, 0.7186, 0.4421], ["Ge", 0.1334, 0.3719, 0.3974], ["Si", 0.3819, 0.1286, 0.4068], ["Ge", 0.122, 0.8753, 0.4001], ["Si", 0.3826, 0.6243, 0.3966], ["Ge", 0.626, 0.3691, 0.4056], ["Si", 0.8874, 0.1206, 0.4044], ["Ge", 0.6287, 0.8691, 0.4019], ["Si", 0.8803, 0.6218, 0.3967], ["Si", 0.9989, 0.2482, 0.3557], ["Ge", 0.2558, 0.0042, 0.3572], ["Si", 0.9983, 0.7528, 0.3539], ["Ge", 0.2563, 0.5001, 0.3527], ["Si", 0.4993, 0.25, 0.3576], ["Ge", 0.7561, 0.0003, 0.3569], ["Si", 0.5018, 0.7535, 0.3541], ["Ge", 0.7491, 0.4937, 0.3555], ["Si", 0.1236, 0.1264, 0.3101], ["Si", 0.3764, 0.3736, 0.3101], ["Si", 0.1236, 0.6264, 0.3101], ["Si", 0.3764, 0.8736, 0.3101], ["Si", 0.6236, 0.1264, 0.3101], ["Si", 0.8764, 0.3736, 0.3101], ["Si", 0.6236, 0.6264, 0.3101], ["Si", 0.8764, 0.8736, 0.3101], ["Si", 0.9986, 0.0014, 0.2667], ["Si", 0.2514, 0.2486, 0.2667], ["Si", 0.9986, 0.5014, 0.2667], ["Si", 0.2514, 0.7486, 0.2667], ["Si", 0.4986, 0.0014, 0.2667], ["Si", 0.7514, 0.2486, 0.2667], ["Si", 0.4986, 0.5014, 0.2667], ["Si", 0.7514, 0.7486, 0.2667], ["Ge", 0.1236, 0.3736, 0.2224], ["Si", 0.3764, 0.1264, 0.2224], ["Ge", 0.1236, 0.8736, 0.2224], ["Si", 0.3764, 0.6264, 0.2224], ["Ge", 0.6236, 0.3736, 0.2224], ["Si", 0.8764, 0.1264, 0.2224], ["Ge", 0.6236, 0.8736, 0.2224], ["Si", 0.8764, 0.6264, 0.2224], ["Si", 0.9986, 0.2486, 0.1772], ["Ge", 0.2514, 0.0014, 0.1772], ["Si", 0.9986, 0.7486, 0.1772], ["Ge", 0.2514, 0.5014, 0.1772], ["Si", 0.4986, 0.2486, 0.1772], ["Ge", 0.7514, 0.0014, 0.1772], ["Si", 0.4986, 0.7486, 0.1772], ["Ge", 0.7514, 0.5014, 0.1772], ["Si", 0.1236, 0.1264, 0.1329], ["Si", 0.3764, 0.3736, 0.1329], ["Si", 0.1236, 0.6264, 0.1329], ["Si", 0.3764, 0.8736, 0.1329], ["Si", 0.6236, 0.1264, 0.1329], ["Si", 0.8764, 0.3736, 0.1329], ["Si", 0.6236, 0.6264, 0.1329], ["Si", 0.8764, 0.8736, 0.1329], ["Si", 0.0002, 0.0001, 0.0889], ["Si", 0.2497, 0.2486, 0.0862], ["Si", 0.9977, 0.5008, 0.0874], ["Si", 0.2549, 0.7444, 0.0914], ["Si", 0.4967, 0.0053, 0.0906], ["Si", 0.7472, 0.2556, 0.088], ["Si", 0.5001, 0.4947, 0.0878], ["Si", 0.7559, 0.7495, 0.0901], ["Ge", 0.1154, 0.3719, 0.0397], ["Si", 0.3948, 0.1386, 0.044], ["Ge", 0.1333, 0.8698, 0.0477], ["Si", 0.3745, 0.6205, 0.0458], ["Ge", 0.6192, 0.3727, 0.0376], ["Si", 0.8774, 0.1327, 0.0467], ["Ge", 0.6299, 0.8798, 0.0492], ["Si", 0.8809, 0.6349, 0.0435], ["Si", 0.9904, 0.2403, 0.9954], ["Ge", 0.2924, 0.9726, 0.006], ["Si", 0.0296, 0.7358, 0.0012], ["Ge", 0.2332, 0.5192, 0.994], ["Si", 0.557, 0.2538, 0.9747], ["Ge", 0.7325, 0.0285, 0.0015], ["Si", 0.5053, 0.7506, 0.0099], ["Ge", 0.7256, 0.5464, 0.9954], ["O", 0.148, 0.3447, 0.8286], ["O", 0.1582, 0.9495, 0.6718], ["O", 0.3889, 0.3954, 0.8695], ["O", 0.5562, 0.3218, 0.5358], ["O", 0.0841, 0.5094, 0.7806], ["O", 0.399, 0.938, 0.5713], ["Ga", 0.1538, 0.652, 0.5716], ["Ga", 0.0739, 0.9245, 0.5504], ["Ga", 0.785, 0.2456, 0.8251], ["O", 0.5283, 0.5822, 0.8903], ["O", 0.2534, 0.9669, 0.9485], ["O", 0.5629, 0.2719, 0.644], ["O", 0.2941, 0.6262, 0.7471], ["Ga", 0.8183, 0.7922, 0.538], ["O", 0.7106, 0.3311, 0.7163], ["O", 0.0282, 0.0227, 0.8931], ["O", 0.6343, 0.1131, 0.4593], ["Ga", 0.3669, 0.5661, 0.8901], ["O", 0.603, 0.1119, 0.9791], ["Ga", 0.8708, 0.3652, 0.7342], ["O", 0.8957, 0.2935, 0.9608], ["O", 0.4046, 0.7348, 0.6389], ["Ga", 0.8708, 0.7731, 0.8459], ["O", 0.9426, 0.8451, 0.5746], ["O", 0.4092, 0.849, 0.9859], ["Ga", 0.1862, 0.186, 0.5956], ["O", 0.4756, 0.7225, 0.7947], ["O", 0.1678, 0.4814, 0.6678], ["Zr", 0.7092, 0.26, 0.5524], ["O", 0.2073, 0.8055, 0.5529], ["Zr", 0.0913, 0.2401, 0.7814], ["O", 0.7338, 0.1585, 0.8763], ["O", 0.2677, 0.6073, 0.8391], ["O", 0.9697, 0.8228, 0.9662], ["O", 0.6938, 0.0446, 0.667], ["O", 0.3025, 0.7204, 0.9118], ["Ga", 0.0355, 0.0799, 0.6708], ["O", 0.7111, 0.7013, 0.8404], ["Ga", 0.1503, 0.0864, 0.9267], ["O", 0.8579, 0.3572, 0.8693], ["O", 0.4801, 0.504, 0.5949], ["O", 0.0756, 0.273, 0.5653], ["Ga", 0.7856, 0.2839, 0.9166], ["O", 0.9875, 0.4424, 0.4795], ["Ga", 0.8367, 0.9606, 0.7615], ["O", 0.4495, 0.4991, 0.4893], ["Zr", 0.6483, 0.7387, 0.7805], ["O", 0.2212, 0.3204, 0.7452], ["O", 0.6102, 0.8553, 0.6258], ["O", 0.8964, 0.5283, 0.7262], ["Ga", 0.1433, 0.3358, 0.6903], ["O", 0.1452, 0.0847, 0.8101], ["O", 0.2544, 0.3238, 0.4959], ["O", 0.635, 0.622, 0.4574], ["O", 0.726, 0.9249, 0.5552], ["O", 0.2489, 0.184, 0.8932], ["Zr", 0.402, 0.4115, 0.5418], ["O", 0.1269, 0.8151, 0.7729], ["O", 0.7893, 0.2505, 0.4958], ["Ga", 0.8557, 0.5432, 0.5897], ["Ga", 0.0679, 0.6092, 0.6587], ["O", 0.927, 0.6235, 0.8241], ["Ga", 0.0763, 0.9377, 0.8364], ["O", 0.7968, 0.8445, 0.8947], ["O", 0.0774, 0.5434, 0.8914], ["O", 0.6747, 0.5737, 0.7521], ["Ga", 0.0887, 0.8727, 0.7176], ["O", 0.4439, 0.0047, 0.8911], ["O", 0.248, 0.8922, 0.8436], ["Zr", 0.3244, 0.8115, 0.7838], ["Zr", 0.9927, 0.6569, 0.7632], ["O", 0.3798, 0.8414, 0.7192], ["Ga", 0.3705, 0.8332, 0.5232], ["Ga", 0.3289, 0.316, 0.9177], ["Zr", 0.5514, 0.9263, 0.687], ["O", 0.2414, 0.5176, 0.552], ["O", 0.41, 0.9778, 0.791], ["O", 0.8222, 0.7657, 0.4818], ["Ga", 0.6459, 0.1932, 0.6891], ["O", 0.9167, 0.9125, 0.8129], ["O", 0.0112, 0.5593, 0.5623], ["Zr", 0.2678, 0.484, 0.7874], ["O", 0.8322, 0.7595, 0.7522], ["Ga", 0.5031, 0.3434, 0.8311], ["Zr", 0.9985, 0.461, 0.8451], ["Zr", 0.7984, 0.9348, 0.6218], ["Zr", 0.4188, 0.6628, 0.699], ["Ga", 0.5632, 0.9623, 0.5537], ["O", 0.9158, 0.317, 0.7913], ["O", 0.9076, 0.577, 0.6446], ["O", 0.8241, 0.8086, 0.6647], ["O", 0.5355, 0.1126, 0.7237], ["Zr", 0.7774, 0.6501, 0.6909], ["O", 0.7917, 0.0137, 0.9477], ["O", 0.5632, 0.8313, 0.9196], ["O", 0.135, 0.6205, 0.4563], ["O", 0.9201, 0.0654, 0.6305], ["O", 0.6624, 0.9204, 0.7495], ["O", 0.4152, 0.0175, 0.6482], ["Zr", 0.5813, 0.0701, 0.7854], ["O", 0.0148, 0.9684, 0.4983], ["O", 0.0348, 0.7967, 0.8713], ["Ga", 0.5899, 0.4318, 0.749], ["O", 0.791, 0.3918, 0.5818], ["O", 0.5991, 0.1124, 0.5791], ["Zr", 0.6457, 0.9879, 0.893], ["O", 0.5999, 0.6647, 0.9814], ["O", 0.4691, 0.1793, 0.8263], ["O", 0.4943, 0.9573, 0.4969], ["O", 0.6628, 0.5685, 0.6459], ["O", 0.652, 0.3367, 0.8043], ["O", 0.2902, 0.4736, 0.9397], ["O", 0.6377, 0.9502, 0.8331], ["O", 0.1249, 0.6378, 0.9808], ["O", 0.3447, 0.2437, 0.587], ["Zr", 0.0976, 0.4115, 0.529], ["O", 0.4467, 0.4267, 0.7826], ["Zr", 0.3299, 0.0631, 0.8436], ["Ga", 0.4647, 0.1516, 0.6137], ["O", 0.9742, 0.0003, 0.7248], ["O", 0.4968, 0.7372, 0.5438], ["Ga", 0.5499, 0.4403, 0.6449], ["O", 0.0956, 0.1528, 0.9759], ["O", 0.7689, 0.1156, 0.7817], ["O", 0.153, 0.1989, 0.6551], ["O", 0.4858, 0.4809, 0.6988], ["O", 0.7493, 0.6653, 0.5704], ["O", 0.7705, 0.5611, 0.9406], ["Ga", 0.1565, 0.6882, 0.8818], ["Ga", 0.9221, 0.9226, 0.9241], ["O", 0.6355, 0.3218, 0.9378], ["O", 0.1391, 0.1356, 0.4606], ["O", 0.1628, 0.7142, 0.6262], ["O", 0.3048, 0.8007, 0.4725], ["Ga", 0.3892, 0.8652, 0.9231], ["O", 0.5889, 0.7402, 0.7046], ["O", 0.4149, 0.256, 0.9623], ["Zr", 0.282, 0.8864, 0.6227], ["Zr", 0.5693, 0.6876, 0.5974], ["Zr", 0.6629, 0.6782, 0.9067], ["O", 0.0426, 0.7175, 0.703], ["O", 0.999, 0.2675, 0.7151], ["O", 0.1674, 0.0187, 0.588]]}, "structure_after_r2scan": {"lattice_angstrom": [[10.99, 0.0, 0.0], [0.0, 10.99, 0.0], [0.0, 0.0, 31.015]], "sites_fractional": [["Si", 0.034, 0.0278, 0.4489], ["Si", 0.2282, 0.2486, 0.4485], ["Si", 0.0243, 0.5247, 0.4359], ["Si", 0.2275, 0.7254, 0.4358], ["Si", 0.5224, 0.0163, 0.4472], ["Si", 0.7314, 0.2198, 0.4465], ["Si", 0.5158, 0.534, 0.4436], ["Si", 0.7333, 0.723, 0.4409], ["Ge", 0.1278, 0.3747, 0.3964], ["Si", 0.3773, 0.1327, 0.4067], ["Ge", 0.1175, 0.8777, 0.3997], ["Si", 0.3783, 0.6273, 0.3958], ["Ge", 0.6209, 0.3719, 0.4054], ["Si", 0.882, 0.1247, 0.404], ["Ge", 0.622, 0.8725, 0.4012], ["Si", 0.8749, 0.6268, 0.3965], ["Si", 0.9971, 0.2477, 0.3548], ["Ge", 0.2543, 0.0047, 0.3568], ["Si", 0.997, 0.753, 0.3533], ["Ge", 0.2554, 0.5001, 0.3521], ["Si", 0.4978, 0.2499, 0.357], ["Ge", 0.7546, 0.0008, 0.3563], ["Si", 0.5001, 0.7531, 0.3533], ["Ge", 0.7481, 0.4948, 0.3552], ["Si", 0.1236, 0.1264, 0.3101], ["Si", 0.3764, 0.3736, 0.3101], ["Si", 0.1236, 0.6264, 0.3101], ["Si", 0.3764, 0.8736, 0.3101], ["Si", 0.6236, 0.1264, 0.3101], ["Si", 0.8764, 0.3736, 0.3101], ["Si", 0.6236, 0.6264, 0.3101], ["Si", 0.8764, 0.8736, 0.3101], ["Si", 0.9986, 0.0014, 0.2667], ["Si", 0.2514, 0.2486, 0.2667], ["Si", 0.9986, 0.5014, 0.2667], ["Si", 0.2514, 0.7486, 0.2667], ["Si", 0.4986, 0.0014, 0.2667], ["Si", 0.7514, 0.2486, 0.2667], ["Si", 0.4986, 0.5014, 0.2667], ["Si", 0.7514, 0.7486, 0.2667], ["Ge", 0.1236, 0.3736, 0.2224], ["Si", 0.3764, 0.1264, 0.2224], ["Ge", 0.1236, 0.8736, 0.2224], ["Si", 0.3764, 0.6264, 0.2224], ["Ge", 0.6236, 0.3736, 0.2224], ["Si", 0.8764, 0.1264, 0.2224], ["Ge", 0.6236, 0.8736, 0.2224], ["Si", 0.8764, 0.6264, 0.2224], ["Si", 0.9986, 0.2486, 0.1772], ["Ge", 0.2514, 0.0014, 0.1772], ["Si", 0.9986, 0.7486, 0.1772], ["Ge", 0.2514, 0.5014, 0.1772], ["Si", 0.4986, 0.2486, 0.1772], ["Ge", 0.7514, 0.0014, 0.1772], ["Si", 0.4986, 0.7486, 0.1772], ["Ge", 0.7514, 0.5014, 0.1772], ["Si", 0.1236, 0.1264, 0.1329], ["Si", 0.3764, 0.3736, 0.1329], ["Si", 0.1236, 0.6264, 0.1329], ["Si", 0.3764, 0.8736, 0.1329], ["Si", 0.6236, 0.1264, 0.1329], ["Si", 0.8764, 0.3736, 0.1329], ["Si", 0.6236, 0.6264, 0.1329], ["Si", 0.8764, 0.8736, 0.1329], ["Si", 0.9987, 0.0005, 0.0892], ["Si", 0.2513, 0.2459, 0.0866], ["Si", 0.9973, 0.501, 0.0874], ["Si", 0.2523, 0.7466, 0.0913], ["Si", 0.4955, 0.0058, 0.0907], ["Si", 0.7448, 0.2571, 0.0882], ["Si", 0.4997, 0.4937, 0.0876], ["Si", 0.7558, 0.7505, 0.0898], ["Ge", 0.1175, 0.3714, 0.0401], ["Si", 0.3992, 0.1419, 0.0433], ["Ge", 0.1294, 0.8713, 0.0471], ["Si", 0.3739, 0.6213, 0.0468], ["Ge", 0.6171, 0.3717, 0.0363], ["Si", 0.8737, 0.1335, 0.0473], ["Ge", 0.6286, 0.881, 0.0489], ["Si", 0.8796, 0.6343, 0.0433], ["Si", 0.9883, 0.2416, 0.9971], ["Ge", 0.2904, 0.9763, 0.0082], ["Si", 0.0286, 0.7333, 0.0019], ["Ge", 0.2338, 0.5213, 0.9959], ["Si", 0.5537, 0.253, 0.9739], ["Ge", 0.7295, 0.031, 0.0018], ["Si", 0.5029, 0.7511, 0.0105], ["Ge", 0.7241, 0.5481, 0.9948], ["O", 0.1398, 0.3505, 0.8287], ["O", 0.142, 0.954, 0.6703], ["O", 0.3724, 0.4051, 0.8672], ["O", 0.543, 0.3303, 0.5323], ["O", 0.072, 0.5112, 0.782], ["O", 0.387, 0.9409, 0.5699], ["Ga", 0.14, 0.6586, 0.5687], ["Ga", 0.0594, 0.9329, 0.5488], ["Ga", 0.7748, 0.2543, 0.8271], ["O", 0.5201, 0.5897, 0.888], ["O", 0.2501, 0.9705, 0.9497], ["O", 0.5398, 0.2766, 0.6471], ["O", 0.2721, 0.6216, 0.7456], ["Ga", 0.8013, 0.8039, 0.537], ["O", 0.6955, 0.3297, 0.7177], ["O", 0.0229, 0.026, 0.8946], ["O", 0.6299, 0.1144, 0.4596], ["Ga", 0.3591, 0.5737, 0.8909], ["O", 0.6055, 0.1096, 0.9715], ["Ga", 0.8575, 0.365, 0.7345], ["O", 0.9019, 0.2974, 0.9599], ["O", 0.3943, 0.7467, 0.6426], ["Ga", 0.8588, 0.7778, 0.8451], ["O", 0.9257, 0.8582, 0.5734], ["O", 0.4047, 0.8493, 0.9871], ["Ga", 0.17, 0.193, 0.5949], ["O", 0.4641, 0.7111, 0.7815], ["O", 0.1493, 0.4808, 0.6644], ["Zr", 0.6949, 0.2684, 0.5503], ["O", 0.1919, 0.8138, 0.5519], ["Zr", 0.0806, 0.2458, 0.7818], ["O", 0.7328, 0.1649, 0.8785], ["O", 0.2641, 0.6274, 0.8358], ["O", 0.9689, 0.8107, 0.9639], ["O", 0.675, 0.049, 0.6666], ["O", 0.297, 0.7282, 0.9109], ["Ga", 0.0199, 0.0874, 0.6717], ["O", 0.6986, 0.7092, 0.8387], ["Ga", 0.1459, 0.0896, 0.9286], ["O", 0.853, 0.3646, 0.8701], ["O", 0.4651, 0.5079, 0.5949], ["O", 0.0594, 0.2785, 0.5644], ["Ga", 0.7847, 0.291, 0.9184], ["O", 0.9789, 0.4439, 0.4773], ["Ga", 0.8266, 0.9781, 0.7631], ["O", 0.4379, 0.5062, 0.4871], ["Zr", 0.6431, 0.7368, 0.7776], ["O", 0.2077, 0.326, 0.7445], ["O", 0.5959, 0.8632, 0.6253], ["O", 0.891, 0.5251, 0.7235], ["Ga", 0.1288, 0.3394, 0.6901], ["O", 0.1314, 0.0903, 0.8101], ["O", 0.2448, 0.3269, 0.4951], ["O", 0.6291, 0.6249, 0.4568], ["O", 0.7084, 0.9353, 0.555], ["O", 0.2394, 0.1884, 0.8933], ["Zr", 0.3893, 0.4203, 0.5395], ["O", 0.1176, 0.8139, 0.7704], ["O", 0.7799, 0.2581, 0.4947], ["Ga", 0.8416, 0.5525, 0.5868], ["Ga", 0.0563, 0.6131, 0.6564], ["O", 0.9176, 0.6301, 0.8235], ["Ga", 0.0624, 0.9487, 0.8383], ["O", 0.7892, 0.8466, 0.8947], ["O", 0.0793, 0.5542, 0.889], ["O", 0.6674, 0.5723, 0.7489], ["Ga", 0.0758, 0.8745, 0.7162], ["O", 0.4346, 0.0075, 0.8921], ["O", 0.2311, 0.8964, 0.844], ["Zr", 0.3096, 0.8077, 0.7858], ["Zr", 0.9835, 0.657, 0.7615], ["O", 0.3601, 0.8485, 0.7212], ["Ga", 0.3604, 0.8349, 0.5226], ["Ga", 0.3207, 0.3226, 0.9168], ["Zr", 0.5324, 0.9306, 0.6854], ["O", 0.2274, 0.5245, 0.5494], ["O", 0.4052, 0.969, 0.7955], ["O", 0.8106, 0.7734, 0.4814], ["Ga", 0.6263, 0.194, 0.6907], ["O", 0.9067, 0.9163, 0.8118], ["O", 0.9969, 0.5668, 0.5594], ["Zr", 0.2574, 0.4869, 0.7888], ["O", 0.8217, 0.7486, 0.7497], ["Ga", 0.4913, 0.3474, 0.8313], ["Zr", 0.9907, 0.4691, 0.8458], ["Zr", 0.7839, 0.9406, 0.6214], ["Zr", 0.4096, 0.6717, 0.7039], ["Ga", 0.5477, 0.9783, 0.5521], ["O", 0.9053, 0.3218, 0.7916], ["O", 0.8957, 0.5825, 0.6416], ["O", 0.8125, 0.8123, 0.6626], ["O", 0.5214, 0.1064, 0.7253], ["Zr", 0.7707, 0.6521, 0.689], ["O", 0.7951, 0.0096, 0.9489], ["O", 0.5581, 0.8378, 0.9209], ["O", 0.1292, 0.6219, 0.455], ["O", 0.9033, 0.0723, 0.6318], ["O", 0.6619, 0.9227, 0.753], ["O", 0.3978, 0.0233, 0.647], ["Zr", 0.5695, 0.0669, 0.7883], ["O", 0.0021, 0.9738, 0.4964], ["O", 0.0221, 0.8033, 0.8713], ["Ga", 0.5761, 0.4356, 0.7481], ["O", 0.7732, 0.4026, 0.5795], ["O", 0.58, 0.1262, 0.5785], ["Zr", 0.6444, 0.9966, 0.8986], ["O", 0.5947, 0.6666, 0.98], ["O", 0.4542, 0.1835, 0.8253], ["O", 0.4855, 0.9598, 0.4955], ["O", 0.6489, 0.5718, 0.6456], ["O", 0.6428, 0.3479, 0.8076], ["O", 0.288, 0.4786, 0.9404], ["O", 0.6308, 0.9653, 0.8378], ["O", 0.1251, 0.636, 0.9814], ["O", 0.3285, 0.2506, 0.5863], ["Zr", 0.0851, 0.4155, 0.5273], ["O", 0.4343, 0.4252, 0.7814], ["Zr", 0.3214, 0.0643, 0.8463], ["Ga", 0.4466, 0.1609, 0.6142], ["O", 0.961, 0.0025, 0.7247], ["O", 0.474, 0.7298, 0.5454], ["Ga", 0.5323, 0.4465, 0.6451], ["O", 0.0917, 0.1499, 0.9783], ["O", 0.7555, 0.1268, 0.7832], ["O", 0.1387, 0.2032, 0.6546], ["O", 0.4722, 0.4881, 0.6991], ["O", 0.7336, 0.6765, 0.5702], ["O", 0.7654, 0.5661, 0.9392], ["Ga", 0.1518, 0.7026, 0.8804], ["Ga", 0.921, 0.9164, 0.9244], ["O", 0.6346, 0.3286, 0.9386], ["O", 0.1341, 0.1362, 0.4594], ["O", 0.1516, 0.7179, 0.6239], ["O", 0.2949, 0.803, 0.4723], ["Ga", 0.3844, 0.8706, 0.9257], ["O", 0.5813, 0.7512, 0.7041], ["O", 0.4152, 0.2547, 0.9569], ["Zr", 0.2652, 0.8906, 0.621], ["Zr", 0.5538, 0.6928, 0.5986], ["Zr", 0.655, 0.6833, 0.9075], ["O", 0.0271, 0.7199, 0.7008], ["O", 0.9855, 0.2657, 0.7149], ["O", 0.1538, 0.0255, 0.5867]]}, "definitions": "The barrier for holes is the channel's valence edge less the insulator's, and that for electrons is the insulator's conduction edge less the channel's. By our own rule, the glass's valence edge passes over one filled level for every 20 anions, which in oxides usually puts it 0.2 to 0.7 eV under the highest, and with nitrogen can put it further. Its conduction edge passes over up to as many empty levels that are spread over fewer than ten atoms.", "run_times": ["r²SCAN and HSE06 on the channel's crystal in our DFT code (8 atoms): 120 s on 16 vCPUs (Intel Xeon).", "melt, quench and vibrations of the glass with PET-MAD, 6 runs (108 atoms): 845 to 2,530 s each on 4 vCPUs (AMD EPYC, Intel Xeon).", "r²SCAN relaxation of the glass in our DFT code, 6 runs (108 atoms): 100 to 278 s each on 16 vCPUs (AMD EPYC, Intel Xeon).", "levels of the glass in our DFT code, once with HSE06 and twice with dielectric-dependent PBE0, 6 runs (108 atoms): 224 to 487 s each on 16 vCPUs (AMD EPYC, Intel Xeon).", "melt and quench of the insulator on the channel with PET-MAD, 10 runs (231 atoms): 734 to 1,105 s each on 16 vCPUs (AMD EPYC, Intel Xeon).", "r²SCAN relaxation of the stack in our DFT code, 10 runs (231 atoms): 172 to 431 s each on 16 vCPUs (Intel Xeon)."]}